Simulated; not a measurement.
{"formula": "Ag2CdSiTeSe3", "space_group": "Cm", "property": "point defect", "of": {"defect": "P on Si's site"}, "method": {"name": "HSE06 supercell at one k-point, with the atoms held where r²SCAN+rVV10 left them after a search in PBEsol, and corrected for its size", "program": "VASP 6.6.1, with our DFT code for the band gap and the permittivities, and pydefect 0.10.1 for the correction"}, "notes": ["Charges from +1 to −1 were calculated, in a supercell of 48 atoms whose images lie 11.1 Å apart. There, at one mean-value k-point, away from Γ, VASP relaxed twelve defect structures with PBEsol, and then, with r²SCAN+rVV10, the best at each charge that the defect held. A relaxation stops, often at its first step in the second functional, once it is predicted to gain under 4 meV more in the first or 8 meV in the second, and that gain is counted. One that runs out of steps may have up to 50 meV left. The size correction (after Kumagai and Oba) uses a static permittivity of 9.7 to 11.2 by axis.", "VASP then ran HSE06 on three of the defect's structures and on the perfect cell, with the atoms held. Those are the states that were stable in r²SCAN or might become so, and the hybrid hasn't tested any other charge. The valence-band top is the perfect cell's highest level, moved by r²SCAN's step from its k-point to the true top, and the gap of 1.2 eV is HSE06's by our DFT code. These values leave out spin–orbit coupling, which hardly changes the ground state's gap.", "Only the nearest neighbours are listed, so longer bonds may be left out.", "The remaining notes are on the crystal's structure and ground state.", "r²SCAN+rVV10 puts Cu's and Ag's filled d levels too high, so such a compound's gap is typically 0.6 to 1.1 eV too narrow, and can close."], "structure": {"cell": {"a": 8.453, "b": 8.272, "c": 7.328, "beta": 124.04}, "sites": [["Ag", "4b", 0, 0.2284, 0], ["Cd", "2a", 0.4725, 0, 0.4823], ["Si", "2a", 0.965, 0, 0.4795], ["Te", "2a", 0.3234, 0, 0.7419], ["Se", "2a", 0.8543, 0, 0.7006], ["Se", "4b", 0.3675, 0.2787, 0.2518]], "relaxed_in": "r²SCAN+rVV10", "starting_structure": "a calculated one from the Open Quantum Materials Database"}, "values": {"host_band_gap_eV": 1.21, "stable_charges": [1, -1], "further_charges_may_be_stable": true, "transition_levels": [{"charges": "+1/-1", "above_valence_band_eV": 1.01, "below_conduction_band_eV": 0.2}]}, "ground_state": {"method": "r²SCAN+rVV10", "program": "our DFT code", "energy_above_hull_meV_per_atom": 62, "magnetic_order": "none"}, "notes_on_the_results": {"notes": ["As the Fermi level rises through the gap, the defect's charge goes from +1 to −1. (+1/−1) lies 1.01 eV above the valence-band top and 0.20 eV below the conduction-band bottom. It takes more than one electron at once, but there the charge 0 lies 0.01 eV higher, so near that a negative U isn't shown.", "Counting from the valence-band top, the study from r²SCAN+rVV10's energies, in the same gap, has (+1/−1) at 0.85 eV.", "At a charge of +1, it has 3 Se at 2.24 to 2.26 Å and 1 Te at 2.51 Å, where Si had 3 Se at 2.29 Å and 1 Te at 2.52 Å. At a charge of −1, it has 2 Se at 2.33 Å and 1 Te at 2.55 Å, where Si had 3 Se at 2.29 Å and 1 Te at 2.52 Å (of which 1 Se is now 3.79 Å away), and lies 1.7 Å off the site."], "on_the_method": {"known_error": "Twenty donors' levels were 0.13 eV from measured ones on average, but the eight deeper than 0.1 eV were 0.3 off and the worst 1.2."}}, "run_times": {"this_property": ["Our DFT code, r²SCAN single point, 2 runs (8 atoms): 11 s (45 k-points) and 22 s (180 k-points) on 4 vCPUs (AMD EPYC).", "Our DFT code, r²SCAN single point with band energies (8 atoms, 120 k-points, bands at 195 k-points): 22 s on 16 vCPUs (AMD EPYC).", "Our DFT code, r²SCAN single point with band energies, 2 runs (8 atoms, 120 k-points, bands at 15 k-points): 28 to 32 s each on 4 vCPUs (Intel Xeon).", "Our DFT code, HSE06 single point with band energies (8 atoms, 75 k-points, bands at 1 k-point): 80 s on 16 vCPUs (AMD EPYC).", "Our DFT code, r²SCAN single point with band energies (8 atoms, 100 k-points, bands at 4 k-points): 17 s on 4 vCPUs (AMD EPYC).", "Our DFT code, r²SCAN DFPT Γ-point phonons, permittivity and Born charges with their ground state (8 atoms, 180 k-points, further k-points of its own for the field's response): 2.6 min on 16 vCPUs (AMD EPYC).", "pydefect, finite-size charge corrections, 19 runs: 2 to 3 s each on 4 vCPUs (AMD EPYC), summing to 48 s.", "Its runs, timed or not, include those on the perfect crystal, and the semilocal search for the defect's structures."]}}